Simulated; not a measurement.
{"series": "Guests in place of Co at the coincidence interface of Si-terminated CoSi2(111) with bcc Ta(110)", "what_changes": "the guest", "about": "These values are gathered from the members' own records, and the series may have further members that aren't given here. A pair of members is compared in the methods that have both. The methods disagree on it if two put it in opposite orders, each by more than any stated margin, and it's otherwise too close to tell if one is within that margin. Signs are counted likewise. A percentage is null where the mean size is within the margin. Agreement between methods doesn't show that they're right.", "quantities": [{"quantity": "segregation energy, in eV: the guest's lowest form at the interface less its lowest in the bulk, so negative where it's bound", "methods_and_checks": [{"for": ["Al in place of Co", "Si in place of Co", "P in place of Co", "Cu in place of Co"], "about": "r²SCAN relaxations, from a learned potential's search, with the other methods as single points on those structures, scaled to their own lattices. They're at 0 K, with one guest in a small periodic cell. A guest is kept to its named sort of site, in the bulk too, though it may prefer another. In our tests on 6 cases at interfaces, twice the area moved the lowest segregation energy by 0.04 eV on average (8% of the mean size, and at most 0.11 eV), and the change in the work of separation by 0.07 eV on average (8% of the mean size, and at most 0.18 eV). Harder searches on other potentials found a form over 0.05 eV lower, in the bulk or at the interface, in none of 20 random cases, and on the faces in 4 of 20. None of those tests had a compound wire or SiO2. Too few measurements could be compared to pass or fail our segregation energies at interfaces. Against the only one, a loosely measured enthalpy at Al's interface with Al₂O₃, r²SCAN bound the guest too weakly, by 57% of the measured size."}, {"for": ["S in place of Co", "Cl in place of Co"], "about": "r²SCAN relaxations, from a learned potential's search, with the other methods as single points on those structures, scaled to their own lattices. They're at 0 K, with one guest in a small periodic cell. A guest is kept to its named sort of site, in the bulk too, though it may prefer another. In our tests on 6 cases at interfaces, twice the area moved the lowest segregation energy by 0.04 eV on average (8% of the mean size, and at most 0.11 eV), and the change in the work of separation by 0.07 eV on average (8% of the mean size, and at most 0.18 eV). Harder searches on other potentials found a form over 0.05 eV lower, in the bulk or at the interface, in none of 20 random cases, and on the faces in 4 of 20. None of those tests had a compound wire or SiO2. The perfect crystal's energy, from which a segregation energy counts, is corrected to a cell of 324 sites, by r²SCAN's change there, in every method. Too few measurements could be compared to pass or fail our segregation energies at interfaces. Against the only one, a loosely measured enthalpy at Al's interface with Al₂O₃, r²SCAN bound the guest too weakly, by 57% of the measured size."}], "members": [{"member": "Al in place of Co", "r²SCAN": -0.74, "PBEsol": -0.92, "RPBE": -0.77}, {"member": "Si in place of Co", "r²SCAN": -0.04, "PBEsol": -0.29, "RPBE": -0.15}, {"member": "P in place of Co", "r²SCAN": 0.24, "PBEsol": -0.01, "RPBE": 0.06}, {"member": "S in place of Co", "r²SCAN": -0.19, "PBEsol": -0.35, "RPBE": -0.34}, {"member": "Cl in place of Co", "r²SCAN": -0.69, "PBEsol": -0.8, "RPBE": -0.71}, {"member": "Cu in place of Co", "r²SCAN": 0.05, "PBEsol": -0.03, "RPBE": -0.05}], "agreement": {"margin": 0.05, "all methods": {"on_each_member's_sign": {"agree": 3, "disagree": 0, "too_close_to_tell": 3}, "on_each_pair's_order": {"agree": 13, "disagree": 0, "too_close_to_tell": 2}}, "PBEsol against r²SCAN": {"on_each_member's_sign": {"agree": 3, "disagree": 0, "too_close_to_tell": 3}, "on_each_pair's_order": {"agree": 13, "disagree": 0, "too_close_to_tell": 2}, "mean_difference": -0.172, "mean_absolute_difference_as_percent_of_the_mean_size": 52.8, "mean_absolute_difference_in_changes_between_members_as_percent_of_their_mean_size": 17.7}, "RPBE against r²SCAN": {"on_each_member's_sign": {"agree": 4, "disagree": 0, "too_close_to_tell": 2}, "on_each_pair's_order": {"agree": 14, "disagree": 0, "too_close_to_tell": 1}, "mean_difference": -0.0983, "mean_absolute_difference_as_percent_of_the_mean_size": 30.3, "mean_absolute_difference_in_changes_between_members_as_percent_of_their_mean_size": 16.1}}}, {"quantity": "change in the ideal work of separation, in eV for each guest, when the interface is parted into two free faces, with the guest on the face of the wire", "methods_and_checks": ["r²SCAN relaxations, from a learned potential's search, with the other methods as single points on those structures, scaled to their own lattices. They're at 0 K, with one guest in a small periodic cell. A guest is kept to its named sort of site, in the bulk too, though it may prefer another. In our tests on 6 cases at interfaces, twice the area moved the lowest segregation energy by 0.04 eV on average (8% of the mean size, and at most 0.11 eV), and the change in the work of separation by 0.07 eV on average (8% of the mean size, and at most 0.18 eV). Harder searches on other potentials found a form over 0.05 eV lower, in the bulk or at the interface, in none of 20 random cases, and on the faces in 4 of 20. None of those tests had a compound wire or SiO2. This sort missed its lab check, of the sign of a guest's effect on adhesion. With the guest in the lowest form that counted on either face, r²SCAN (in some cases r²SCAN+rVV10) had the right sign in 12 of 13 cases where it lowers a measured adhesion, and in 6 of 11 where it raises one (3 of 11 before we found values on oxides' faces unsound, and stopped counting them). With the guest kept on the wire's face those were 9 of 13 and 9 of 11. Most of the measurements are loose, and a bare face can be far more reactive than a real one."], "members": [{"member": "Al in place of Co", "note": "The clean CoSi2 parts more easily within itself, so this isn't where the joint would break, and its own atoms may also gain by staying on the other face.", "r²SCAN": -1.09, "PBEsol": -0.89, "RPBE": -0.83}, {"member": "Si in place of Co", "note": "The clean CoSi2 parts more easily within itself, so this isn't where the joint would break, and its own atoms may also gain by staying on the other face.", "r²SCAN": -1.47, "PBEsol": -1.19, "RPBE": -1.19}, {"member": "S in place of Co", "note": "The clean CoSi2 parts more easily within itself, so this isn't where the joint would break, and its own atoms may also gain by staying on the other face.", "r²SCAN": -2.03, "PBEsol": -1.67, "RPBE": -1.76}, {"member": "Cl in place of Co", "note": "The clean CoSi2 parts more easily within itself, so this isn't where the joint would break, and its own atoms may also gain by staying on the other face.", "r²SCAN": -3.15, "PBEsol": -2.61, "RPBE": -2.91}, {"member": "Cu in place of Co", "note": "The clean CoSi2 parts more easily within itself, so this isn't where the joint would break, and its own atoms may also gain by staying on the other face.", "r²SCAN": -0.63, "PBEsol": -0.54, "RPBE": -0.52}], "agreement": {"margin": 0.05, "all methods": {"on_each_member's_sign": {"agree": 5, "disagree": 0}, "on_each_pair's_order": {"agree": 10, "disagree": 0}}, "PBEsol against r²SCAN": {"on_each_member's_sign": {"agree": 5, "disagree": 0}, "on_each_pair's_order": {"agree": 10, "disagree": 0}, "mean_difference": 0.294, "mean_absolute_difference_as_percent_of_the_mean_size": 17.6, "mean_absolute_difference_in_changes_between_members_as_percent_of_their_mean_size": 17.7}, "RPBE against r²SCAN": {"on_each_member's_sign": {"agree": 5, "disagree": 0}, "on_each_pair's_order": {"agree": 10, "disagree": 0}, "mean_difference": 0.232, "mean_absolute_difference_as_percent_of_the_mean_size": 13.9, "mean_absolute_difference_in_changes_between_members_as_percent_of_their_mean_size": 6.2}}}, {"quantity": "change in the ideal work of separation, in eV for each guest, when the interface is parted into two free faces, with the guest on the face of the other material", "methods_and_checks": ["r²SCAN relaxations, from a learned potential's search, with the other methods as single points on those structures, scaled to their own lattices. They're at 0 K, with one guest in a small periodic cell. A guest is kept to its named sort of site, in the bulk too, though it may prefer another. In our tests on 6 cases at interfaces, twice the area moved the lowest segregation energy by 0.04 eV on average (8% of the mean size, and at most 0.11 eV), and the change in the work of separation by 0.07 eV on average (8% of the mean size, and at most 0.18 eV). Harder searches on other potentials found a form over 0.05 eV lower, in the bulk or at the interface, in none of 20 random cases, and on the faces in 4 of 20. None of those tests had a compound wire or SiO2. This sort missed its lab check, of the sign of a guest's effect on adhesion. With the guest in the lowest form that counted on either face, r²SCAN (in some cases r²SCAN+rVV10) had the right sign in 12 of 13 cases where it lowers a measured adhesion, and in 6 of 11 where it raises one (3 of 11 before we found values on oxides' faces unsound, and stopped counting them). With the guest kept on the wire's face those were 9 of 13 and 9 of 11. Most of the measurements are loose, and a bare face can be far more reactive than a real one."], "members": [{"member": "Al in place of Co", "note": "The clean CoSi2 parts more easily within itself, so this isn't where the joint would break, and its own atoms may also gain by staying on the other face.", "r²SCAN": -0.26, "PBEsol": 0.06, "RPBE": -0.02}, {"member": "Si in place of Co", "note": "The clean CoSi2 parts more easily within itself, so this isn't where the joint would break, and its own atoms may also gain by staying on the other face.", "r²SCAN": -1.03, "PBEsol": -0.51, "RPBE": -0.75}, {"member": "S in place of Co", "note": "The clean CoSi2 parts more easily within itself, so this isn't where the joint would break, and its own atoms may also gain by staying on the other face.", "r²SCAN": -3.95, "PBEsol": -3.26, "RPBE": -3.47}, {"member": "Cl in place of Co", "note": "The clean CoSi2 parts more easily within itself, so this isn't where the joint would break, and its own atoms may also gain by staying on the other face.", "r²SCAN": -4.58, "PBEsol": -3.96, "RPBE": -4.09}, {"member": "Cu in place of Co", "note": "The clean CoSi2 parts more easily within itself, so this isn't where the joint would break, and its own atoms may also gain by staying on the other face.", "r²SCAN": 0.44, "PBEsol": 0.64, "RPBE": 0.22}], "agreement": {"margin": 0.05, "all methods": {"on_each_member's_sign": {"agree": 4, "disagree": 1}, "on_each_pair's_order": {"agree": 10, "disagree": 0}}, "PBEsol against r²SCAN": {"on_each_member's_sign": {"agree": 4, "disagree": 1}, "on_each_pair's_order": {"agree": 10, "disagree": 0}, "mean_difference": 0.47, "mean_absolute_difference_as_percent_of_the_mean_size": 22.9, "mean_absolute_difference_in_changes_between_members_as_percent_of_their_mean_size": 9.3}, "RPBE against r²SCAN": {"on_each_member's_sign": {"agree": 4, "disagree": 0, "too_close_to_tell": 1}, "on_each_pair's_order": {"agree": 10, "disagree": 0}, "mean_difference": 0.254, "mean_absolute_difference_as_percent_of_the_mean_size": 16.7, "mean_absolute_difference_in_changes_between_members_as_percent_of_their_mean_size": 12.1}}}]}